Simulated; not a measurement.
{"formula": "CsCu2ICl2", "space_group": "P2_1/m", "property": "lattice thermal conductivity", "of": {"temperature_K": 600}, "method": {"name": "the phonons' Boltzmann equation with three-phonon, four-phonon and isotope scattering, and wave-like tunnelling between branches, on forces from r²SCAN+rVV10", "program": "The DFT code, phono3py 4.13 and FourPhonon 1.3, with our own scripts for the force constants", "known_error": "In our tests near 300 K, some in PBEsol, crystals that were too anharmonic for this method or had imaginary modes came out at 0.3 to 4 times the measured value."}, "notes": ["The crystal is taken as perfectly ordered, and any mixing of its elements on one kind of site, as in a solid solution, would usually lower the conductivity, and greatly if their masses differ widely.", "Wavevectors q are in the reciprocal axes of the conventional cell.", "The values leave out spin–orbit coupling.", "The remaining notes are on the crystal's structure and ground state.", "r²SCAN+rVV10 puts Cu's and Ag's filled d levels too high, so such a compound's gap is typically 1 to 2 eV too narrow, and can close."], "caution": "Some of these results are doubtful; see the notes after them.", "values": {"conductivity_W_per_m_K": null}, "structure": {"cell": {"a": 7.481, "b": 5.538, "c": 8.487, "beta": 110.19}, "sites": [["Cs", "2e", 0.1654, 0.25, 0.3586], ["Cu", "4f", 0.3878, 0.5088, 0.8501], ["I", "2e", 0.7015, 0.25, 0.9151], ["Cl", "2e", 0.1226, 0.25, 0.7494], ["Cl", "2e", 0.6393, 0.25, 0.3839]], "relaxed_in": "r²SCAN+rVV10", "starting_structure": "a calculated one from the Materials Project"}, "ground_state": {"method": "r²SCAN+rVV10", "program": "dft", "energy_above_hull_meV_per_atom": 0, "magnetic_order": "none"}, "notes_on_the_results": {"notes": ["The conductivity isn't settled, since in displacements as large as thermal motion's at 600 K the cubic forces are 49.1% of the harmonic ones, and we trust force constants of the lattice at rest only up to 30%. The fitted force constants give no imaginary phonon.", "Its phonons' widths are on average 81.1% of their frequencies, counting none as over 100%, where we trust this perturbation theory only up to 8%. Without four-phonon scattering, whose calculated rates are unsure once they are so high, the mean width would be 47.3%. The solution itself came to 0.18 W/(m K), as a mean over directions. That and the figures below may be far off, and count as no values. In our tests, crystals that were too anharmonic mostly came out at 0.4 to 0.9 times their measured conductivities, but CuI at 4 times. The force constants were fitted to the forces in 118 randomly displaced supercells, with Born charges found by perturbation theory with r²SCAN.", "By direction, the solution came to 0.17 W/(m K) along a, 0.18 along b and 0.18 along c.", "The heat capacity is 1.49 MJ/(m³ K). In displacements as large as classical thermal motion's, the cubic forces are 49% of the harmonic ones. The strongest bonds set that figure, which says little of a loosely held atom. Over all the modes, most of which carry little heat, the phonons' widths are on average 81.1% of their frequencies, and would be 47.3% without four-phonon scattering. Four-phonon collisions make 61% of the scattering of those that carry the heat.", "Half of the heat is carried by phonons below 17 cm⁻¹, and nine tenths below 120, in a spectrum that reaches 246 and whose widest gap runs from 209 to 223. Half is carried by free paths of over 1.6 nm, in modes that hold 0.22% of the heat capacity. Half is carried by phonons that are faster than 1.5 km/s, and half by those that live longer than 0.95 ps. These medians follow whichever modes still carry the heat, so more scattering can raise them.", "By frequency, in steps of 20 cm⁻¹ from zero, the shares of the heat are 59, 14, 6, 2, 2, 6, 3, 0 and 4%, with 3% above 180. By branch, counted from the lowest at each wavevector, the first 6 carry 10, 51, 10, 1, 1 and 1%, and the other 30 together 25%.", "These are the 8 modes with the largest shares of the heat on this mesh of 693 wavevectors, each with its number of equivalent wavevectors, its frequency, speed and lifetime, and their joint share: branch 2 at q = (1/9, 0, 0), ×2, 9 cm⁻¹, 1.7 km/s, 8.2 ps, 8.2%; branch 2 at q = (1/9, 0, −1/7), ×2, 10 cm⁻¹, 1.6 km/s, 6.9 ps, 6.3%; branch 2 at q = (0, 1/11, 0), ×2, 10 cm⁻¹, 1.8 km/s, 3.7 ps, 4.7%; branch 2 at q = (0, 0, 1/7), ×2, 11 cm⁻¹, 1.8 km/s, 3.4 ps, 4.1%; branch 2 at q = (1/9, 1/11, 0), ×4, 11 cm⁻¹, 1.6 km/s, 2.6 ps, 4.0%; branch 2 at q = (1/9, 1/11, −1/7), ×4, 12 cm⁻¹, 1.6 km/s, 1.9 ps, 2.9%; branch 2 at q = (2/9, 0, 0), ×2, 18 cm⁻¹, 1.6 km/s, 3.6 ps, 2.4%; branch 2 at q = (2/9, 0, −1/7), ×2, 16 cm⁻¹, 1.5 km/s, 3.4 ps, 2.0%. The modes nearest Γ also stand for the longer waves that the mesh misses, so their shares, and those of the lowest frequencies, depend on the mesh. The four-phonon rates are sampled at random, so the lifetime and share of a mode that is scattered mostly that way can be far off.", "It would be 40% higher without four-phonon scattering, the same with one isotope of each element, and the same by relaxation times. Tunnelling between modes gives 90% of it, or 0.16 W/(m K), which is left out of the shares of the heat above. In grains of 100 nm, whose walls scatter every phonon, it is 0.18 W/(m K), or 100% as much. That includes 0.16 W/(m K) of tunnelling, which was calculated again with the walls' scattering added to the modes' widths. Of the heat in those grains, tunnelling aside, half is carried below 17 cm⁻¹ and nine tenths below 121, and the lowest three branches carry 71%. With tunnelling, the conductivity within such a grain is 0.17 W/(m K) along a, 0.18 along b and 0.18 along c. Tunnelling isn't calculated again for the mean values without four-phonon scattering and with one isotope of each element, but is held at 0.16 W/(m K).", "By the fitted force constants, the lowest optical mode at Γ is 36 cm⁻¹, with 30% of its kinetic energy on Cu, 27% on Cs, 27% on I and 16% on Cl; and the lowest mode of the waves that double the cell, at q = (0, 1/2, 1/2), is 11 cm⁻¹, with 42% of its kinetic energy on Cu, 30% on I and 20% on Cs. Under 40 cm⁻¹ the fit can be off by tens of cm⁻¹, and can hide a weak instability. A mode can be low because its atoms are heavy, so these shares needn't show which atom is held most loosely.", "At 600 K its phonons are strongly damped. Heat then also shifts their frequencies, which is left out, and can change the value by a third or more.", "In its harmonic spectrum, by frozen waves, a mode at Γ or on the zone's boundary is too soft, beside the calculation's noise, to be sure of its frequency or that it's real."]}, "run_times": {"this_property": ["Drawing of randomly displaced supercells: 2 s on 4 vCPUs (AMD EPYC).", "r²SCAN+rVV10 single point, 106 runs: from 6 s (60 atoms, 2 k-points) to 23 s (60 atoms, 6 k-points) on 16 vCPUs (AMD EPYC), summing to 22 min.", "r²SCAN+rVV10 single point, 16 runs: from 19 s to 24 s (both of those: 36 atoms, 4 k-points) on 4 vCPUs (AMD EPYC), summing to 5.6 min.", "r²SCAN DFPT permittivity and Born charges with their ground state (12 atoms, 48 k-points, further k-points of its own for the field's response): 28 s on 16 vCPUs (AMD EPYC).", "phono3py and FourPhonon, phonon Boltzmann transport with three-phonon scattering and randomly sampled four-phonon processes, after a fit of force constants to given forces (12 atoms, 693 three-phonon q-points): 5.8 min on 16 vCPUs (Intel Xeon).", "Together these used 7.8 vCPU-hours."]}}